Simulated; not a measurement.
{"formula": "FeMoO4", "space_group": "C2/m", "property": "band gap", "method": {"name": "HSE06, without phonons or spin–orbit coupling", "program": "dft", "known_error": "In our tests on 44 magnetic insulators of 3d metals, HSE06 missed the measured gap, mostly an edge of absorption, by 0.7 eV on average, and was usually too wide."}, "notes": ["Whether the gap is direct is judged in the zone of the magnetic cell, which is twice as large as the crystal's primitive cell and folds its bands.", "The remaining notes are on the crystal's structure and ground state.", "A crystal with this formula and space group has been made, but this one began from another, predicted structure, and needn't have the same arrangement of atoms.", "r²SCAN+U can choose the wrong magnetic order, or give one to a crystal that really has none."], "caution": "The crystal's structure or ground state is in some doubt; see the notes after the results.", "values": {"band_gap_eV": 1.93, "gap_type": "direct", "least_direct_gap_eV": 1.93, "sizes_of_the_largest_moments_within_atomic_spheres_μB": {"Fe": 3.46}}, "structure": {"cell": {"a": 9.849, "b": 9.015, "c": 7.654, "beta": 114.14}, "sites": [["Fe", "4g", 0, 0.1958, 0], ["Fe", "4i", 0.1931, 0, 0.3451], ["Mo", "4h", 0, 0.2164, 0.5], ["Mo", "4i", 0.2153, 0, 0.8591], ["O", "4i", 0.15, 0, 0.0606], ["O", "4i", 0.1528, 0, 0.586], ["O", "8j", 0.0095, 0.1493, 0.7386], ["O", "8j", 0.1517, 0.3342, 0.5711], ["O", "8j", 0.1656, 0.3486, 0.0804]], "relaxed_in": "r²SCAN+U (U = 2.5 eV on Fe and 2.7 eV on Mo)", "starting_structure": "a calculated one from the Alexandria database"}, "ground_state": {"method": "r²SCAN+U", "program": "dft", "energy_above_hull_meV_per_atom": 23, "band_gap_eV": 1.51, "magnetic_order": "antiferromagnetic"}, "notes_on_the_results": {"notes": ["The remaining notes are on the crystal's structure and ground state.", "Another structure of this formula, one built by analogy with a form of MnMoO₄, in space group P2/c, lies 15 meV per atom below the crystal."]}, "run_times": {"this_property": ["HSE06 single point with band energies, 2 runs (48 atoms, 18 k-points, bands at 4 k-points, spin-polarised): 3.6 to 5.1 min each on 32 vCPUs (Intel Xeon).", "PBEsol+U single point, 2 runs (48 atoms, 6 k-points, spin-polarised): 20 to 79 s each on 4 vCPUs (Intel Xeon).", "PBEsol+U search for the lowest filling of the orbitals (48 atoms, 6 k-points, spin-polarised, light settings): 17 min on 16 vCPUs (Intel Xeon).", "Together these used 9.4 vCPU-hours."]}}